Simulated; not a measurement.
{"formula": "AuTi4N3", "space_group": "P6_3/mmc", "property": "Bader charges", "method": {"name": "r²SCAN, with Bader's analysis of the density", "program": "our DFT code", "known_error": "In our tests on over 100 crystals, our DFT code's and VASP's mean charges of an element differed by 0.01 e in the median, and by about 0.3 e at most, in perchlorates, where our DFT code's match a calculation with all the electrons."}, "notes": ["Sites are numbered by element in the order of the structure's list, and are given only where an element's atoms differ by 0.05 e or more.", "A Bader charge is not an oxidation state: in a salt it's usually smaller, and in an alloy it also counts how the atoms share the space.", "Our own script averages the atoms' charges, and gives any maximum of the density on a bond between two like atoms of a non-metal or metalloid to those atoms.", "Electrons between the atoms, as in an electride, count as an atom's unless the density has a maximum there.", "The values leave out spin–orbit coupling."], "structure": {"cell": {"a": 3.001, "c": 23.362}, "sites": [["Au", "2c", "1/3", "2/3", 0.25], ["Ti", "4e", 0, 0, 0.1531], ["Ti", "4f", "1/3", "2/3", 0.0533], ["N", "2a", 0, 0, 0], ["N", "4f", "1/3", "2/3", 0.6053]], "relaxed_in": "r²SCAN", "starting_structure": "a calculated one from the Open Quantum Materials Database"}, "values": {"mean_charges_e": {"Au": -1.17, "Ti": 1.69, "N": -1.86}, "charges_of_unlike_sites_e": {"Ti1": 1.56, "Ti2": 1.81, "N1": -1.82, "N2": -1.88}, "mean_basin_volumes_Å3": {"Au": 22.9, "Ti": 8.6, "N": 11.3}}, "ground_state": {"method": "r²SCAN", "program": "our DFT code", "energy_above_hull_meV_per_atom": 23, "magnetic_order": "none"}, "run_times": {"this_property": ["Our DFT code, r²SCAN single point with Bader charges (16 atoms, 867 k-points): 13 s on 16 vCPUs (AMD EPYC)."]}}